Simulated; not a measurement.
{"formula": "LiAl", "space_group": "Fd-3m", "property": "relaxed structure and ground state", "method": {"name": "PBE", "program": "dft", "in_general": "The crystal is relaxed with density functional theory in a plane-wave PAW code, using PBE, a GGA functional, with spin. DFT starts from a learned potential's guess (PET-MAD or PET-OMat) where that lies near the starting structure, and from the starting structure too where the guess goes far. A few collinear magnetic orders are tried wherever a moment survives, and the relaxation keeps the starting symmetry unless such an order lowers it. All this is at 0 K, for perfectly ordered crystals, without zero-point energy, spin–orbit coupling, a Hubbard U or long-range dispersion forces."}, "structure": {"origin_choice": 2, "cell": {"a": 6.356}, "sites": [["Li", "8a", 0.125, 0.125, 0.125], ["Al", "8b", 0.375, 0.375, 0.375]], "relaxed_in": "PBE", "starting_structure": "a calculated one from the Materials Project", "before_relaxation": {"space_group": "Fd-3m", "origin_choice": 2, "cell": {"a": 6.327}, "sites": [["Li", "8a", 0.125, 0.125, 0.125], ["Al", "8b", 0.375, 0.375, 0.375]]}}, "values": {"volume_Å3_per_atom": 16.05, "density_g_per_cm3": 1.76, "formation_energy_eV_per_atom": -0.185, "band_gap_eV": 0.0, "magnetic_order": "none"}, "notes_on_the_results": {"notes": ["Relaxed LiAl: space group Fd-3m, 4 atoms in the primitive cell, 16.05 Å³ per atom, 1.76 g/cm³", "Neighbours: Li has 10 Al (4 at 2.75 and 6 at 3.18 Å) and 4 Li at 2.75 Å. Al has 10 Li (4 at 2.75 and 6 at 3.18 Å) and 4 Al at 2.75 Å.", "Formation energy: −0.185 eV per atom, from bcc Li (space group Im-3m) and fcc Al (space group Fm-3m).", "Magnetism: no moments survive from a start with parallel spins.", "Band gap (PBE): none, as the valence and conduction bands overlap, by at least 0.50 eV. The density of states at the Fermi level, averaged over about 0.1 eV, is 0.21 per eV per atom."]}, "run_times": {"this_calculation": ["PBE single point, 3 runs (4 atoms): from 7 s (5×5×5 k-mesh, spin-polarised) to 7 s (8×8×8 k-mesh, light settings) on 4 vCPUs (Intel Xeon), summing to 21 s.", "PBE relaxation, 2 runs (4 atoms): 7 s (9×9×9 k-mesh, 4 steps) and 14 s (15×15×15 k-mesh, 2 steps) on 4 vCPUs (Intel Xeon).", "PBE single point with band energies, 3 runs (4 atoms, 9×9×9 k-mesh): from 8 s (bands at 132 k-points) to 10 s (bands at 378 k-points) on 4 vCPUs (Intel Xeon), summing to 26 s.", "Together these used 4.5 vCPU-minutes."]}}